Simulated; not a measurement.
{"material": "Zr₂Ga on InGaP₂(001)", "family": "metallic compounds on III–V and II–VI semiconductors", "design": {"semiconductor": "InGaP2", "face": "(001)", "contact": "Zr2Ga"}, "name": "Zr₂Ga on InGaP₂(001)", "semiconductor": "InGaP2", "semiconductor_face": "(001)", "contact": "Zr2Ga", "contact_structure": "relaxed from COD 1524521", "contact_space_group": "I4/mcm", "spin": "none, so any magnetic order is left out", "terminating_element": null, "segregated_element": null, "method": "Periodic cells of alternating semiconductor and contact, each with two interfaces and its own orientation of the contact, which takes the strain. The learned potential PET-MAD chose each cell's endings and arrangement. Our DFT code then relaxed all but the semiconductor's middle in r²SCAN (PAW, 480 eV). A barrier joins r²SCAN's Fermi level to the bulk's HSE06 band edges through the electrostatic potential in that middle, with spin–orbit coupling in the valence edge. It and the interface energy are means of the cell's two interfaces. The interface energy is against the bulk semiconductor and the strained contact, whose strain energy is the learned potential's, at the chemical potentials given, which are in the middle of any range that is left free, and against the pure element for any added atoms. That with no reservoir has each cell at the potentials that favour it least, of those that the two crystals allow with the difference between the two mixed elements held as given. A relaxation has settled once its forces are under 0.12 eV/Å and the next step promises under 0.03 eV, or once they are under 0.35 eV/Å and two steps have gained under 0.03 eV.", "check_against_measurements": {"summary": "This method failed its comparison with measurements on such contacts. Against 47 published barriers of cleanly laid contacts on III–V crystals, nearly all pure metals and two on an antimony-covered face, it was 0.30 eV off (root mean square), and 0.19 eV too low on average. The difference between two contacts on one crystal was 0.22 eV off, which is worse than the 0.17 eV of predicting none, though the difference between two semiconductors under one metal did beat that. These compounds, the ordered alloys and interface energies are unchecked. So these values are this method's, and aren't known to be a real contact's.", "properties": {}}, "notes": ["every interface is clean and at 0 K; the search lets the outer 3 to 4 Å of each crystal mix, which for a reactive metal can take up most or all of the contact, as that may be only 11 Å thick", "the search is short and can miss the lowest arrangement, and the barriers have no image lowering or band bending", "the k-mesh is shifted to leave out the zone's centre, so states at a band's very edge aren't sampled; a negative barrier means that the Fermi level lies in the band, and its size is rough", "VASP supplied the band edges' small steps from the k-mesh to the true extrema, and the spin–orbit shift", "the two mixed elements' chemical potentials differ as the energies of formation of InP and GaP do, or as nearly as the contact allows", "InGaP₂ is an ordered crystal, which stands for the alloy with equal parts"], "caution": "Some of these results are doubtful; see the notes after them.", "electron_barrier_eV": 0.72, "hole_barrier_eV": 1.01, "hse06_band_gap_eV": 1.73, "interface_energy_J_per_m2": -0.71, "interface_energy_with_no_reservoir_J_per_m2": -0.32, "values_are": "means over the cells", "cells_without_a_result": 0, "barrier_standard_error_eV": 0.12, "barrier_standard_error_is": "from the difference between a cell's two interfaces", "chemical_potentials_against_the_elements_eV": {"In": -0.35, "Ga": -0.64, "P": -0.35, "Zr": -0.49}, "cells": [{"contact_face": "(110)", "contact_strains_percent": [3.6, 0.0], "area_angstrom2": 80.1, "formula": "Ga37In20P47Zr45", "electron_barrier_eV": 0.79, "hole_barrier_eV": 0.94, "interface_energy_J_per_m2": -0.7, "rough_electron_barriers_at_the_semiconductors_upper_and_lower_faces_from_the_field_in_its_middle_eV": [0.69, 0.89], "k_mesh": [6, 2, 1], "largest_force_eV_per_angstrom": 0.024, "relaxation_settled": true, "thickest_mixed_layer_angstrom": 3.0, "contact_atoms": 63, "contact_atoms_over_3.6_angstrom_from_the_semiconductors": 35, "structure_from_the_learned_potential": {"lattice_angstrom": [[4.002, 4.002, 0.0], [-12.006, 8.004, 0.0], [1.203, -1.333, 40.442]], "species": ["Zr", "Zr", "Zr", "Ga", "Ga", "Ga", "Ga", "Ga", "Ga", "Zr", "Zr", "Zr", "P", "P", "Zr", "Zr", "Zr", "Zr", "Zr", "P", "P", "P", "P", "Zr", "In", "In", "In", "In", "In", "P", "P", "P", "P", "P", "Ga", "Ga", "Ga", "Ga", "Ga", "P", "P", "P", "P", "P", "In", "In", "In", "In", "In", "P", "P", "P", "P", "P", "Ga", "Ga", "Ga", "Ga", "Ga", "P", "P", "P", "P", "P", "In", "In", "In", "In", "In", "P", "P", "P", "P", "P", "Ga", "Ga", "Ga", "Ga", "Ga", "P", "P", "P", "P", "P", "In", "In", "In", "In", "In", "P", "P", "P", "P", "P", "Ga", "Ga", "Ga", "Ga", "Zr", "P", "P", "P", "P", "Zr", "Zr", "Zr", "P", "Zr", "Zr", "Zr", "Zr", "Zr", "P", "Zr", "Zr", "Zr", "Ga", "Ga", "Ga", "Ga", "Ga", "Ga", "Zr", "Zr", "Zr", "Zr", "Zr", "Zr", "Zr", "Zr", "Zr", "Zr", "Zr", "Zr", "Ga", "Ga", "Ga", "Ga", "Ga", "Ga", "Zr", "Zr", "Zr", "Zr", "Zr", "Zr", "Zr", "Zr", "Zr"], "cartesian_positions_angstrom": [[-3.132, 6.642, -16.364], [-8.36, 7.984, -16.018], [-1.624, 1.341, -15.918], [-2.546, 3.958, -15.344], [0.415, 3.376, -15.279], [-7.622, 5.293, -15.318], [-5.128, 4.618, -15.346], [-6.394, 9.923, -15.138], [-9.011, 10.649, -14.942], [-0.606, 5.954, -14.666], [-5.56, 7.279, -14.288], [-10.905, 8.577, -14.173], [-3.286, 5.86, -13.795], [-0.667, 2.207, -13.356], [-8.647, 6.354, -13.051], [1.512, 4.21, -12.729], [-7.867, 9.46, -12.63], [-2.252, 7.948, -12.613], [-2.218, 3.939, -12.384], [-0.23, 6.128, -12.157], [-6.411, 6.624, -11.88], [-4.82, 8.127, -11.768], [-10.106, 7.873, -11.704], [0.154, 1.488, -11.037], [2.438, 3.099, -10.174], [-2.134, 5.906, -9.925], [-5.843, 9.881, -9.887], [-5.946, 5.097, -9.744], [-2.295, 2.508, -9.761], [0.128, 2.058, -8.471], [-7.966, 10.046, -8.446], [-7.91, 5.955, -8.325], [-4.072, 5.968, -8.258], [-0.169, 6.032, -8.234], [-8.006, 8.014, -7.084], [-4.026, 4.018, -6.926], [-4.08, 7.982, -6.988], [0.089, 0.057, -7.087], [0.046, 3.998, -7.038], [-9.971, 8.014, -5.738], [-2.059, 8.004, -5.682], [-6.059, 8.015, -5.709], [2.069, 4.003, -5.758], [-1.968, 3.982, -5.708], [-6.003, 10.005, -4.164], [-2.001, 6.003, -4.164], [-6.003, 6.003, -4.164], [2.001, 2.001, -4.164], [-2.001, 2.001, -4.164], [-8.004, 6.003, -2.616], [0.0, 6.003, -2.616], [-4.002, 6.003, -2.616], [-8.004, 10.005, -2.616], [0.0, 2.001, -2.616], [-8.004, 8.004, -1.308], [-4.002, 4.002, -1.308], [-4.002, 8.004, -1.308], [0.0, 0.0, -1.308], [0.0, 4.002, -1.308], [-10.005, 8.004, 0.0], [-2.001, 8.004, 0.0], [-6.003, 8.004, 0.0], [2.001, 4.002, 0.0], [-2.001, 4.002, 0.0], [-6.003, 10.005, 1.549], [-2.001, 6.003, 1.549], [-6.003, 6.003, 1.549], [2.001, 2.001, 1.549], [-2.001, 2.001, 1.549], [-8.004, 6.003, 3.098], [0.0, 6.003, 3.098], [-4.002, 6.003, 3.098], [-8.004, 10.005, 3.098], [0.0, 2.001, 3.098], [-8.004, 8.004, 4.406], [-4.002, 4.002, 4.406], [-4.002, 8.004, 4.406], [0.0, 0.0, 4.406], [0.0, 4.002, 4.406], [-9.997, 7.998, 5.678], [-1.999, 7.93, 5.695], [-6.001, 8.027, 5.728], [1.992, 4.076, 5.74], [-2.008, 3.955, 5.738], [-5.911, 5.951, 7.163], [-10.02, 10.016, 7.183], [-6.113, 10.055, 7.274], [-1.94, 5.944, 7.293], [-2.03, 2.029, 7.434], [-7.961, 5.982, 8.659], [0.095, 2.019, 8.808], [-3.978, 5.692, 8.799], [-8.099, 10.268, 8.867], [-0.127, 5.96, 9.108], [-8.059, 8.127, 9.708], [-4.063, 7.814, 9.688], [0.742, 3.906, 10.219], [-3.891, 3.823, 10.649], [-0.382, 0.436, 10.887], [-9.944, 7.651, 11.162], [-5.883, 7.84, 11.135], [-1.343, 2.834, 11.33], [-2.47, 7.914, 11.44], [-7.816, 6.176, 11.772], [-1.711, 5.405, 11.677], [-7.115, 9.652, 12.448], [2.605, 2.756, 12.506], [-4.258, 7.482, 13.41], [-2.903, 2.151, 13.322], [0.245, 3.172, 13.37], [-4.869, 4.51, 13.361], [-9.717, 8.495, 13.617], [-5.244, 9.933, 14.045], [3.335, 3.944, 14.762], [-1.865, 5.328, 14.759], [-7.039, 6.649, 15.015], [-5.094, 8.562, 15.987], [-3.858, 3.29, 15.726], [1.344, 1.924, 15.776], [-7.89, 9.308, 15.66], [-2.49, 7.968, 15.702], [-1.275, 2.6, 15.69], [-9.885, 7.258, 16.642], [-4.44, 5.937, 16.604], [0.76, 4.592, 16.572], [-8.992, 10.499, 18.07], [-7.516, 5.27, 18.159], [-2.287, 3.859, 18.101], [-6.822, 8.137, 18.132], [-1.461, 6.735, 18.097], [-0.159, 1.357, 18.116], [-9.863, 7.31, 19.624], [-4.518, 6.004, 19.579], [0.79, 4.602, 19.573], [-7.865, 9.325, 20.524], [-2.524, 8.0, 20.484], [-1.198, 2.592, 20.462], [1.483, 1.947, 20.5], [-5.193, 8.67, 20.506], [-3.871, 3.299, 20.435], [3.474, 3.95, 21.427], [-7.181, 6.662, 21.408], [-1.876, 5.299, 21.243], [0.349, 3.146, 22.844], [-6.327, 9.882, 22.962], [-4.941, 4.588, 22.786], [-9.38, 8.707, 22.93], [-4.127, 7.448, 22.868], [-2.805, 2.05, 22.788]]}, "structure_relaxed_in_r2scan": {"lattice_angstrom": [[4.002, 4.002, 0.0], [-12.006, 8.004, 0.0], [1.1, -1.348, 40.279]], "species": ["Zr", "Zr", "Zr", "Ga", "Ga", "Ga", "Ga", "Ga", "Ga", "Zr", "Zr", "Zr", "P", "P", "Zr", "Zr", "Zr", "Zr", "Zr", "P", "P", "P", "P", "Zr", "In", "In", "In", "In", "In", "P", "P", "P", "P", "P", "Ga", "Ga", "Ga", "Ga", "Ga", "P", "P", "P", "P", "P", "In", "In", "In", "In", "In", "P", "P", "P", "P", "P", "Ga", "Ga", "Ga", "Ga", "Ga", "P", "P", "P", "P", "P", "In", "In", "In", "In", "In", "P", "P", "P", "P", "P", "Ga", "Ga", "Ga", "Ga", "Ga", "P", "P", "P", "P", "P", "In", "In", "In", "In", "In", "P", "P", "P", "P", "P", "Ga", "Ga", "Ga", "Ga", "Zr", "P", "P", "P", "P", "Zr", "Zr", "Zr", "P", "Zr", "Zr", "Zr", "Zr", "Zr", "P", "Zr", "Zr", "Zr", "Ga", "Ga", "Ga", "Ga", "Ga", "Ga", "Zr", "Zr", "Zr", "Zr", "Zr", "Zr", "Zr", "Zr", "Zr", "Zr", "Zr", "Zr", "Ga", "Ga", "Ga", "Ga", "Ga", "Ga", "Zr", "Zr", "Zr", "Zr", "Zr", "Zr", "Zr", "Zr", "Zr"], "cartesian_positions_angstrom": [[-3.061, 6.705, -16.287], [-8.37, 7.97, -15.937], [-1.652, 1.345, -15.99], [-2.478, 3.96, -15.354], [0.399, 3.39, -15.301], [-7.606, 5.307, -15.219], [-5.094, 4.67, -15.302], [-6.438, 9.908, -15.07], [-9.092, 10.664, -14.976], [-0.572, 5.964, -14.686], [-5.579, 7.292, -14.192], [-11.002, 8.573, -14.187], [-3.288, 5.788, -13.819], [-0.731, 2.249, -13.418], [-8.699, 6.352, -12.962], [1.497, 4.182, -12.749], [-8.111, 9.587, -12.609], [-2.37, 7.903, -12.623], [-2.226, 3.958, -12.312], [-0.236, 6.136, -12.168], [-6.453, 6.592, -11.85], [-4.814, 8.068, -11.672], [-10.157, 7.911, -11.697], [0.075, 1.524, -11.096], [2.329, 3.117, -10.074], [-2.157, 5.939, -9.936], [-5.864, 9.909, -9.917], [-5.963, 5.068, -9.729], [-2.312, 2.428, -9.756], [0.143, 2.073, -8.474], [-7.977, 10.029, -8.471], [-7.938, 5.954, -8.319], [-4.083, 5.963, -8.252], [-0.191, 6.03, -8.218], [-8.011, 8.013, -7.089], [-4.026, 4.012, -6.916], [-4.094, 7.989, -6.985], [0.112, 0.047, -7.108], [0.046, 3.996, -7.032], [-9.966, 8.011, -5.732], [-2.065, 8.004, -5.68], [-6.068, 8.015, -5.702], [2.076, 4.004, -5.76], [-1.97, 3.984, -5.698], [-6.003, 10.005, -4.164], [-2.001, 6.003, -4.164], [-6.003, 6.003, -4.164], [2.001, 2.001, -4.164], [-2.001, 2.001, -4.164], [-8.004, 6.003, -2.616], [0.0, 6.003, -2.616], [-4.002, 6.003, -2.616], [-8.004, 10.005, -2.616], [0.0, 2.001, -2.616], [-8.004, 8.004, -1.308], [-4.002, 4.002, -1.308], [-4.002, 8.004, -1.308], [0.0, 0.0, -1.308], [0.0, 4.002, -1.308], [-10.005, 8.004, 0.0], [-2.001, 8.004, 0.0], [-6.003, 8.004, 0.0], [2.001, 4.002, 0.0], [-2.001, 4.002, 0.0], [-6.003, 10.005, 1.549], [-2.001, 6.003, 1.549], [-6.003, 6.003, 1.549], [2.001, 2.001, 1.549], [-2.001, 2.001, 1.549], [-8.004, 6.003, 3.098], [0.0, 6.003, 3.098], [-4.002, 6.003, 3.098], [-8.004, 10.005, 3.098], [0.0, 2.001, 3.098], [-8.004, 8.004, 4.406], [-4.002, 4.002, 4.406], [-4.002, 8.004, 4.406], [0.0, 0.0, 4.406], [0.0, 4.002, 4.406], [-9.997, 8.031, 5.693], [-1.998, 7.911, 5.683], [-6.004, 8.033, 5.719], [2.01, 4.068, 5.758], [-1.998, 3.957, 5.72], [-5.912, 5.939, 7.119], [-9.974, 10.025, 7.252], [-6.122, 10.067, 7.263], [-1.899, 5.927, 7.284], [-1.992, 2.053, 7.428], [-7.958, 5.958, 8.593], [0.113, 2.113, 8.835], [-3.972, 5.713, 8.738], [-8.031, 10.255, 8.951], [-0.077, 6.029, 9.059], [-8.021, 8.061, 9.657], [-4.117, 7.818, 9.652], [0.532, 4.011, 10.319], [-4.161, 3.926, 10.532], [-0.349, 0.584, 10.963], [-9.906, 7.752, 11.095], [-5.868, 7.771, 11.183], [-1.431, 2.859, 11.336], [-2.542, 7.92, 11.392], [-7.937, 6.116, 11.713], [-1.99, 5.375, 11.762], [-7.222, 9.724, 12.123], [2.536, 2.825, 12.445], [-4.328, 7.488, 13.372], [-3.001, 2.182, 13.306], [0.181, 3.175, 13.344], [-4.936, 4.549, 13.333], [-9.802, 8.539, 13.534], [-5.472, 9.948, 13.981], [3.3, 3.973, 14.676], [-1.981, 5.317, 14.75], [-7.194, 6.663, 14.901], [-5.208, 8.569, 15.91], [-3.968, 3.309, 15.688], [1.297, 1.972, 15.719], [-8.026, 9.288, 15.656], [-2.618, 7.994, 15.669], [-1.347, 2.608, 15.659], [-9.996, 7.27, 16.56], [-4.58, 5.945, 16.56], [0.666, 4.639, 16.507], [-9.048, 10.538, 18.019], [-7.67, 5.278, 18.1], [-2.394, 3.872, 18.02], [-6.89, 8.15, 18.057], [-1.552, 6.75, 18.016], [-0.213, 1.399, 18.03], [-9.98, 7.302, 19.536], [-4.631, 6.007, 19.521], [0.701, 4.631, 19.489], [-7.974, 9.316, 20.417], [-2.634, 8.005, 20.39], [-1.301, 2.621, 20.342], [1.395, 1.958, 20.391], [-5.303, 8.669, 20.446], [-3.978, 3.322, 20.348], [3.386, 3.979, 21.297], [-7.291, 6.654, 21.324], [-1.963, 5.314, 21.16], [0.256, 3.176, 22.69], [-6.444, 9.846, 22.85], [-5.062, 4.601, 22.696], [-9.501, 8.685, 22.76], [-4.201, 7.457, 22.782], [-2.879, 2.075, 22.643]]}}, {"contact_face": "(110)", "contact_strains_percent": [4.2, -0.5], "area_angstrom2": 80.1, "formula": "Ga38In20P46Zr44", "electron_barrier_eV": 0.66, "hole_barrier_eV": 1.08, "interface_energy_J_per_m2": -0.72, "rough_electron_barriers_at_the_semiconductors_upper_and_lower_faces_from_the_field_in_its_middle_eV": [0.43, 0.88], "k_mesh": [6, 2, 1], "largest_force_eV_per_angstrom": 0.102, "relaxation_settled": true, "thickest_mixed_layer_angstrom": 2.6, "contact_atoms": 62, "contact_atoms_over_3.6_angstrom_from_the_semiconductors": 32, "structure_from_the_learned_potential": {"lattice_angstrom": [[4.002, 4.002, 0.0], [-12.006, 8.004, 0.0], [-4.531, 4.279, 39.797]], "species": ["Zr", "Zr", "Zr", "Ga", "Ga", "Ga", "Ga", "Ga", "Ga", "Zr", "Zr", "Zr", "P", "P", "Zr", "Zr", "Zr", "Zr", "Zr", "P", "P", "P", "P", "Zr", "In", "In", "In", "In", "In", "P", "P", "P", "P", "P", "Ga", "Ga", "Ga", "Ga", "Ga", "P", "P", "P", "P", "P", "In", "In", "In", "In", "In", "P", "P", "P", "P", "P", "Ga", "Ga", "Ga", "Ga", "Ga", "P", "P", "P", "P", "P", "In", "In", "In", "In", "In", "P", "P", "P", "P", "P", "Ga", "Ga", "Ga", "Ga", "Ga", "P", "P", "P", "P", "P", "In", "In", "In", "In", "In", "P", "P", "P", "P", "P", "Ga", "Ga", "Ga", "Ga", "Zr", "Zr", "Ga", "Zr", "P", "P", "Zr", "P", "Zr", "Zr", "Zr", "Zr", "P", "P", "Zr", "Zr", "Zr", "Ga", "Ga", "Ga", "Ga", "Ga", "Ga", "Zr", "Zr", "Zr", "Zr", "Zr", "Zr", "Zr", "Zr", "Zr", "Zr", "Zr", "Zr", "Ga", "Ga", "Ga", "Ga", "Ga", "Ga", "Zr", "Zr", "Zr", "Zr", "Zr", "Zr", "Zr", "Zr", "Zr"], "cartesian_positions_angstrom": [[-2.687, 3.428, -16.137], [-4.008, 8.883, -16.016], [-9.319, 10.194, -15.902], [-3.352, 6.152, -15.322], [-5.36, 4.093, -15.144], [2.039, 4.876, -15.127], [-0.023, 2.799, -15.135], [-8.586, 7.551, -15.052], [-6.61, 9.519, -15.042], [-0.694, 5.426, -14.506], [-11.337, 8.185, -14.149], [-5.83, 6.827, -14.051], [-3.231, 8.519, -13.409], [-3.066, 5.387, -13.017], [-1.834, 2.822, -12.873], [-8.243, 9.197, -12.816], [1.533, 3.318, -12.757], [-9.09, 6.064, -12.668], [-5.041, 3.616, -12.263], [0.129, 5.294, -12.044], [-0.425, 0.867, -11.885], [-6.46, 7.78, -11.618], [-10.342, 8.236, -11.601], [-3.99, 7.134, -11.223], [-1.74, 5.583, -9.985], [-6.194, 5.403, -10.018], [1.977, 2.462, -9.916], [-6.086, 10.01, -9.828], [-1.956, 2.539, -9.792], [-4.052, 6.063, -8.551], [-8.02, 5.979, -8.323], [-8.074, 10.011, -8.319], [0.042, 2.021, -8.29], [0.072, 5.941, -8.273], [-8.003, 8.004, -7.017], [-4.039, 4.022, -7.105], [-4.038, 7.966, -7.046], [0.033, 0.018, -7.014], [0.042, 3.979, -6.934], [-9.988, 7.996, -5.709], [-2.015, 8.009, -5.754], [-6.009, 7.994, -5.72], [2.05, 4.0, -5.683], [-2.031, 4.017, -5.736], [-6.003, 10.005, -4.164], [-2.001, 6.003, -4.164], [-6.003, 6.003, -4.164], [2.001, 2.001, -4.164], [-2.001, 2.001, -4.164], [-8.004, 6.003, -2.616], [0.0, 6.003, -2.616], [-4.002, 6.003, -2.616], [-8.004, 10.005, -2.616], [0.0, 2.001, -2.616], [-8.004, 8.004, -1.308], [-4.002, 4.002, -1.308], [-4.002, 8.004, -1.308], [0.0, 0.0, -1.308], [0.0, 4.002, -1.308], [-10.005, 8.004, 0.0], [-2.001, 8.004, 0.0], [-6.003, 8.004, 0.0], [2.001, 4.002, 0.0], [-2.001, 4.002, 0.0], [-6.003, 10.005, 1.549], [-2.001, 6.003, 1.549], [-6.003, 6.003, 1.549], [2.001, 2.001, 1.549], [-2.001, 2.001, 1.549], [-8.004, 6.003, 3.098], [0.0, 6.003, 3.098], [-4.002, 6.003, 3.098], [-8.004, 10.005, 3.098], [0.0, 2.001, 3.098], [-8.004, 8.004, 4.406], [-4.002, 4.002, 4.406], [-4.002, 8.004, 4.406], [0.0, 0.0, 4.406], [0.0, 4.002, 4.406], [-9.995, 7.952, 5.749], [-1.986, 7.997, 5.728], [-6.008, 8.014, 5.72], [1.998, 4.01, 5.674], [-2.02, 4.023, 5.75], [-2.108, 1.972, 7.226], [-9.826, 10.035, 7.202], [-6.065, 6.008, 7.24], [-2.007, 6.027, 7.292], [-6.076, 9.946, 7.36], [0.042, 1.943, 8.514], [-8.014, 6.026, 8.838], [-4.043, 6.109, 8.876], [-0.04, 6.036, 9.027], [-8.065, 9.822, 9.077], [-11.07, 8.044, 9.525], [-0.45, 3.431, 10.185], [-4.22, 8.117, 10.151], [-4.272, 4.142, 10.178], [-8.498, 7.77, 10.762], [-1.983, 5.462, 10.896], [0.112, 1.422, 11.666], [-2.762, 2.321, 11.668], [-2.243, 7.894, 11.604], [-6.132, 7.934, 11.694], [-7.27, 10.579, 11.829], [2.37, 3.913, 11.905], [-4.854, 5.704, 12.841], [-0.001, 3.874, 12.948], [-4.163, 8.952, 13.013], [-9.712, 9.729, 13.206], [-2.698, 4.309, 13.342], [-9.352, 7.14, 13.4], [-1.738, 6.653, 14.035], [-0.686, 0.939, 14.319], [-7.088, 7.886, 14.266], [0.719, 5.743, 15.06], [-7.881, 10.402, 15.201], [-4.406, 7.203, 15.162], [-6.42, 5.235, 15.162], [-1.261, 3.747, 15.375], [-9.936, 8.398, 15.556], [1.404, 3.092, 16.073], [-3.852, 4.513, 16.037], [-5.128, 9.772, 16.14], [-2.849, 7.544, 17.538], [-1.714, 2.103, 17.548], [-8.122, 8.821, 17.625], [-6.064, 6.764, 17.575], [-0.823, 5.504, 17.566], [-11.628, 7.98, 17.63], [-3.851, 4.454, 19.05], [1.441, 3.112, 19.024], [-5.186, 9.765, 19.086], [-4.476, 7.106, 19.942], [0.79, 5.781, 19.968], [-9.876, 8.458, 19.906], [-6.491, 5.102, 19.93], [-1.198, 3.802, 19.919], [-7.922, 10.43, 20.007], [-7.194, 7.759, 20.773], [-1.837, 6.447, 20.86], [-0.54, 1.128, 20.798], [-4.868, 5.47, 22.309], [0.436, 4.183, 22.345], [-6.229, 10.84, 22.283], [-4.106, 8.743, 22.273], [-2.767, 3.404, 22.354], [-9.608, 10.04, 22.339]]}, "structure_relaxed_in_r2scan": {"lattice_angstrom": [[4.002, 4.002, 0.0], [-12.006, 8.004, 0.0], [-4.468, 4.25, 39.677]], "species": ["Zr", "Zr", "Zr", "Ga", "Ga", "Ga", "Ga", "Ga", "Ga", "Zr", "Zr", "Zr", "P", "P", "Zr", "Zr", "Zr", "Zr", "Zr", "P", "P", "P", "P", "Zr", "In", "In", "In", "In", "In", "P", "P", "P", "P", "P", "Ga", "Ga", "Ga", "Ga", "Ga", "P", "P", "P", "P", "P", "In", "In", "In", "In", "In", "P", "P", "P", "P", "P", "Ga", "Ga", "Ga", "Ga", "Ga", "P", "P", "P", "P", "P", "In", "In", "In", "In", "In", "P", "P", "P", "P", "P", "Ga", "Ga", "Ga", "Ga", "Ga", "P", "P", "P", "P", "P", "In", "In", "In", "In", "In", "P", "P", "P", "P", "P", "Ga", "Ga", "Ga", "Ga", "Zr", "Zr", "Ga", "Zr", "P", "P", "Zr", "P", "Zr", "Zr", "Zr", "Zr", "P", "P", "Zr", "Zr", "Zr", "Ga", "Ga", "Ga", "Ga", "Ga", "Ga", "Zr", "Zr", "Zr", "Zr", "Zr", "Zr", "Zr", "Zr", "Zr", "Zr", "Zr", "Zr", "Ga", "Ga", "Ga", "Ga", "Ga", "Ga", "Zr", "Zr", "Zr", "Zr", "Zr", "Zr", "Zr", "Zr", "Zr"], "cartesian_positions_angstrom": [[-2.773, 3.438, -16.025], [-4.082, 8.917, -15.98], [-9.384, 10.21, -15.885], [-3.444, 6.193, -15.274], [-5.416, 4.129, -15.148], [1.979, 4.872, -15.103], [-0.084, 2.804, -15.132], [-8.687, 7.578, -15.041], [-6.692, 9.554, -15.036], [-0.75, 5.434, -14.473], [-11.403, 8.224, -14.129], [-5.993, 6.85, -14.122], [-3.211, 8.538, -13.424], [-3.058, 5.329, -12.979], [-1.883, 2.766, -12.881], [-8.338, 9.232, -12.764], [1.468, 3.319, -12.758], [-9.109, 6.009, -12.695], [-5.034, 3.622, -12.252], [0.08, 5.264, -12.017], [-0.519, 0.737, -11.808], [-6.534, 7.749, -11.714], [-10.409, 8.03, -11.608], [-4.005, 7.133, -11.259], [-1.75, 5.637, -9.962], [-6.256, 5.431, -10.011], [2.047, 2.292, -9.967], [-5.966, 9.858, -9.844], [-1.93, 2.536, -9.821], [-4.041, 6.062, -8.549], [-7.986, 6.016, -8.243], [-7.998, 9.986, -8.345], [0.082, 2.041, -8.31], [0.103, 5.953, -8.267], [-7.979, 8.024, -6.979], [-4.015, 4.027, -7.102], [-4.005, 7.976, -7.035], [0.05, 0.012, -7.052], [0.066, 3.981, -6.946], [-9.989, 8.004, -5.704], [-1.99, 8.005, -5.738], [-5.978, 8.0, -5.698], [2.071, 4.0, -5.687], [-2.011, 4.017, -5.734], [-6.003, 10.005, -4.164], [-2.001, 6.003, -4.164], [-6.003, 6.003, -4.164], [2.001, 2.001, -4.164], [-2.001, 2.001, -4.164], [-8.004, 6.003, -2.616], [0.0, 6.003, -2.616], [-4.002, 6.003, -2.616], [-8.004, 10.005, -2.616], [0.0, 2.001, -2.616], [-8.004, 8.004, -1.308], [-4.002, 4.002, -1.308], [-4.002, 8.004, -1.308], [0.0, 0.0, -1.308], [0.0, 4.002, -1.308], [-10.005, 8.004, 0.0], [-2.001, 8.004, 0.0], [-6.003, 8.004, 0.0], [2.001, 4.002, 0.0], [-2.001, 4.002, 0.0], [-6.003, 10.005, 1.549], [-2.001, 6.003, 1.549], [-6.003, 6.003, 1.549], [2.001, 2.001, 1.549], [-2.001, 2.001, 1.549], [-8.004, 6.003, 3.098], [0.0, 6.003, 3.098], [-4.002, 6.003, 3.098], [-8.004, 10.005, 3.098], [0.0, 2.001, 3.098], [-8.004, 8.004, 4.406], [-4.002, 4.002, 4.406], [-4.002, 8.004, 4.406], [0.0, 0.0, 4.406], [0.0, 4.002, 4.406], [-9.993, 7.965, 5.743], [-1.989, 8.007, 5.725], [-6.01, 8.014, 5.698], [1.998, 4.031, 5.674], [-2.019, 4.026, 5.757], [-2.119, 1.986, 7.261], [-9.797, 10.053, 7.202], [-6.058, 6.024, 7.245], [-2.031, 6.036, 7.318], [-6.078, 9.935, 7.356], [0.066, 1.947, 8.502], [-8.022, 6.052, 8.813], [-4.062, 6.173, 8.898], [-0.059, 6.089, 9.041], [-8.058, 9.842, 9.079], [-11.03, 8.03, 9.526], [-0.42, 3.435, 10.18], [-4.206, 8.191, 10.2], [-4.299, 4.192, 10.167], [-8.487, 7.745, 10.804], [-1.951, 5.46, 10.962], [0.087, 1.387, 11.662], [-2.808, 2.308, 11.707], [-2.219, 7.843, 11.688], [-6.126, 7.799, 11.758], [-7.229, 10.507, 11.825], [2.364, 3.883, 11.821], [-4.802, 5.624, 12.852], [0.03, 3.856, 12.962], [-4.177, 8.949, 12.961], [-9.692, 9.726, 13.174], [-2.608, 4.261, 13.389], [-9.368, 7.127, 13.451], [-1.784, 6.616, 14.105], [-0.736, 0.901, 14.308], [-7.092, 7.846, 14.304], [0.71, 5.743, 15.088], [-7.861, 10.402, 15.202], [-4.425, 7.191, 15.173], [-6.443, 5.203, 15.167], [-1.23, 3.766, 15.406], [-9.952, 8.398, 15.527], [1.435, 3.093, 16.061], [-3.861, 4.497, 16.033], [-5.131, 9.77, 16.137], [-2.855, 7.528, 17.533], [-1.689, 2.096, 17.529], [-8.14, 8.784, 17.601], [-6.096, 6.746, 17.556], [-0.854, 5.512, 17.571], [-11.602, 7.992, 17.618], [-3.871, 4.446, 19.005], [1.43, 3.116, 18.978], [-5.203, 9.764, 19.049], [-4.502, 7.095, 19.908], [0.787, 5.784, 19.908], [-9.879, 8.462, 19.882], [-6.503, 5.107, 19.899], [-1.221, 3.787, 19.866], [-7.931, 10.416, 19.952], [-7.212, 7.752, 20.757], [-1.853, 6.45, 20.797], [-0.546, 1.122, 20.752], [-4.865, 5.43, 22.245], [0.405, 4.165, 22.253], [-6.244, 10.818, 22.208], [-4.11, 8.732, 22.211], [-2.805, 3.406, 22.279], [-9.622, 10.088, 22.262]]}}], "notes_on_the_results": {"notes": ["in all of its cells the two crystals have mixed, so the interface isn't abrupt: the barrier there is that of the mixed layer found, and not of the contact's own crystal and face, and the interface energy includes the heat of that reaction, as far as this thin cell and short search let it go", "the search could add or remove atoms at the chemical potentials given, as if from a reservoir, and the interface energy includes what that gained; had the two crystals been their only source, with pure elements left over or the alloy's proportions shifted, the same cells would give −0.32 J/m², or less if those elements reacted in turn", "along (001) this ordered alloy is a stack of pure planes, and the search tried only three of each face's four endings, so which parent compound's layer meets the contact, and a surplus of up to a plane, may come from that limit or from only a slight preference"]}, "run_times": ["structure search with the learned potential PET-MAD, 3 runs (139 to 149 atoms): 636 to 682 s each on 16 vCPUs (AMD EPYC).", "r²SCAN relaxation in our DFT code, 2 runs (148 to 149 atoms): 309 to 777 s each on 16 vCPUs (Intel Xeon).", "r²SCAN single point in our DFT code (149 atoms): 1,213 s on 16 vCPUs (Intel Xeon).", "r²SCAN single point in our DFT code (148 atoms): 196 s on 16 vCPUs (AMD EPYC)."]}